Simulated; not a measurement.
{"formula": "CaZnGa", "space_group": "P6_3/mmc", "property": "orbital make-up of the electronic states", "method": {"name": "r²SCAN, with Löwdin's projections of the states", "program": "our DFT code", "known_error": "In our tests on 61 crystals, our DFT code and VASP agreed within 0.05 eV on a centre and 1 point on a share nine times in ten, but another choice of orbitals often changes a share by 10 to 60% of itself, and typically moves a centre by 0.1 eV, or by 0.3 for an early metal's d and 0.7 for a metal's p."}, "notes": ["Our DFT code projects the states on free atoms' orbitals, made orthogonal by Löwdin's method, and our own script averages over energy, so counts and shares are approximate.", "A shell's centre is the mean energy of the middle 80% of its filled states, over all its element's atoms, and its marks are the means around their 10% and 90% points. Its count includes its share of the bonds, so a formally empty shell has one too.", "In our tests against measurement (in arXiv:1505.05245 and arXiv:2007.11150), r²SCAN put the d states of Zn and Cd 1.6 to 3.2 eV too high.", "Energies are from the Fermi level, and states are counted down to −17 eV. A shell may have gaps between its marks, so its centre is a mean and needn't be a level. Weight in a distant band can pull a mark far out, and the centre too.", "Densities of states are of both spins, and are converged to about 5%, except beside narrow peaks and in dips. Those at the Fermi level are averaged over about 0.1 eV, so beside a steep edge they take in its tail.", "The rest of the states lies in shells that aren't named, such as most elements' outer s, or in no orbital, as between the atoms. Most metals' empty p shells aren't projected on, so their neighbours' counts and shares take in part of that weight.", "The empty d shell of Ca is projected on for the shares, and not for the counts.", "The d shell of Ca is wide enough to take in part of the neighbours' states, so its weight at the Fermi level can be too high."], "caution": "The crystal's structure or ground state is in some doubt; see the notes after the results.", "structure": {"cell": {"a": 4.452, "c": 7.403}, "sites": [["Ca", "2a", 0, 0, 0], ["Zn", "2c", "1/3", "2/3", 0.25], ["Ga", "2d", "1/3", "2/3", 0.75]], "relaxed_in": "r²SCAN", "starting_structure": "a calculated one from the Alexandria database"}, "values": {"filled_shells": {"Zn 3d": {"electrons_per_atom": 10.0, "centre_eV": -7.32, "lower_mark_eV": -7.6, "upper_mark_eV": -7.1}, "Ga 4s": {"electrons_per_atom": 1.6, "centre_eV": -6.21, "lower_mark_eV": -8.0, "upper_mark_eV": -2.7}, "Ga 4p": {"electrons_per_atom": 3.4, "centre_eV": -1.82, "lower_mark_eV": -4.9, "upper_mark_eV": -0.4}}, "states_at_the_fermi_level_per_eV_per_atom": 0.4, "mean_states_per_eV_per_atom_in_ranges_from_the_fermi_level": {"−1.5 to 0 eV": 0.51, "−0.3 to 0 eV": 0.43, "0 to 0.3 eV": 0.38, "0 to 1.5 eV": 0.36}, "shares_at_the_fermi_level_percent": {"Ga 4p": 54, "Ca 3d": 32, "Zn 3d": 1, "Ga 4s": 1, "the rest": 12}, "states_at_the_fermi_level_per_eV_per_atom_of_its_element": {"Ca 3d": 0.38, "Zn 3d": 0.013, "Ga 4s": 0.012, "Ga 4p": 0.64}}, "ground_state": {"method": "r²SCAN", "program": "our DFT code", "energy_above_hull_meV_per_atom": 27, "magnetic_order": "none"}, "notes_on_the_results": {"notes": ["Within 1.5 eV of the Fermi level the density of states, per eV and atom and averaged over about 0.1 eV, is highest (0.65) at −0.90 eV. It stays above half of that from −1.83 to +0.58 eV, which reaches beyond those 1.5 eV. Within 1.5 eV of the Fermi level it is lowest (0.23) at +0.75 eV.", "The remaining notes are on the crystal's structure and ground state.", "The crystal lies 27 meV per atom above another structure of this formula, one from our own calculations in space group Imm2."]}, "run_times": {"this_property": ["Our DFT code, r²SCAN single point with density of states, 2 runs (6 atoms, 405 k-points, 2,601-point k-mesh for the density of states): 27 to 36 s each on 4 vCPUs (Intel Xeon).", "Of these, the runs added for the analysis of the shells (methods run: r²SCAN) used 2.4 vCPU-minutes.", "Of these, the runs added for the analysis of the Fermi level (methods run: r²SCAN) used 1.8 vCPU-minutes.", "A calculation may also rest on runs that weren't added for it."]}}